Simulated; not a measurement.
{"material": "amorphous Ga₀.₇Ti₀.₃O₁.₆₅ on InGaAs₂", "family": "amorphous insulators on silicon, germanium and other cubic channels", "design": {"channel": "InGaAs2", "host": "Ga", "guest": "Ti", "share": 0.3, "nitrogen": 0}, "what": "one cell of amorphous Ga₀.₇Ti₀.₃O₁.₆₅", "formula": "Ga30Ti13O71", "method": "Quenched from the melt with the learned potential PET-MAD, which also gave the vibrations, and relaxed with its cell in r²SCAN (our DFT code). The gap with vibrations is from one snapshot, so its difference from the gap at rest is noisy. A gap is at Γ. It passes over one filled level for every 20 anions, and up to as many empty ones that are spread over fewer than ten atoms. The optical permittivity is from r²SCAN in VASP.", "check_against_measurements": {"summary": "This method failed its check, against internal photoemission from one group on 12 channels and photoemission from seven groups on silicon. Between channels, a change in the insulator's conduction edge over the channel's valence edge was 0.68 eV off (root mean square), where 0.5 was allowed and predicting no change gives 0.70. A change of insulator was 0.69 eV off for electrons, against 0.64, and 0.87 for holes, against 0.92. Without silica, both were about twice as far off as predicting no change. Against internal photoemission, the conduction edges of insulators other than silica lay 0.5 eV too low on silicon, on average, and 0.5 eV too high on germanium. Barriers for holes were 0.7 eV too high on average, and Al₂O₃'s and HfO₂'s on silicon 0.9 to 2.3 eV too high. Nine of the alloy channels weren't compared, SiGe among them. The channel's gap, which the barrier for electrons subtracts, is unchecked, as are the density, the permittivity and the bonds.", "properties": {}}, "caveats": ["By our own rule, a cell is partly crystallised if its cations' strongest Bragg peak is over half a perfect crystal's. Glassy ones have 0.15 to 0.4 of it, and some lie between.", "The hybrid's gaps of these glasses can miss those of real films by about 2 eV either way. Silica's is 9.9 eV against a measured 8.9 (Afanas'ev and Stesmans, 2000)."], "quench_ps": 14.4, "partly_crystallised": false, "density_g_cm3": 4.376, "optical_permittivity_zz": 3.755, "gap_ev": {"r2scan": 3.314, "hse06": 4.485, "dielectric_dependent_pbe0": 5.395, "dielectric_dependent_pbe0_with_vibrations": 5.233}, "cations": {"Ga": {"anions_around": 4.333, "median_bond_angstrom": 1.871}, "Ti": {"anions_around": 5.231, "median_bond_angstrom": 1.941}}, "largest_force_left_ev_angstrom": 0.03, "structure_from_learned_potential": {"lattice_angstrom": [[11.347, 0.0, 0.0], [0.0, 11.347, 0.0], [0.0, 0.0, 11.347]], "sites_fractional": [["O", 0.9493, 0.4539, 0.2138], ["Ga", 0.5137, 0.4795, 0.9148], ["O", 0.6744, 0.3365, 0.4756], ["O", 0.8596, 0.7095, 0.6658], ["Ga", 0.2139, 0.362, 0.4982], ["O", 0.2837, 0.4566, 0.2078], ["Ti", 0.7312, 0.0999, 0.7151], ["Ti", 0.627, 0.5865, 0.1548], ["Ga", 0.2431, 0.6815, 0.5544], ["O", 0.0672, 0.4169, 0.0358], ["O", 0.7658, 0.1656, 0.2666], ["Ga", 0.8143, 0.367, 0.5592], ["O", 0.3968, 0.248, 0.1712], ["Ti", 0.1305, 0.2162, 0.7305], ["O", 0.2532, 0.1071, 0.71], ["Ti", 0.8997, 0.4431, 0.0392], ["Ga", 0.4, 0.2395, 0.9798], ["Ga", 0.0216, 0.1521, 0.4723], ["O", 0.6862, 0.0789, 0.5435], ["Ti", 0.4287, 0.4052, 0.1861], ["O", 0.7945, 0.2592, 0.6968], ["O", 0.8714, 0.4898, 0.8741], ["O", 0.5943, 0.0861, 0.7852], ["O", 0.8789, 0.2297, 0.4853], ["O", 0.2129, 0.871, 0.797], ["Ti", 0.0361, 0.7201, 0.2505], ["O", 0.6217, 0.6767, 0.7495], ["O", 0.762, 0.4811, 0.6744], ["Ti", 0.4327, 0.7113, 0.3599], ["O", 0.8972, 0.8807, 0.4597], ["O", 0.3927, 0.8377, 0.2569], ["Ga", 0.3597, 0.3712, 0.7283], ["O", 0.1383, 0.6189, 0.1734], ["O", 0.1733, 0.5278, 0.5787], ["O", 0.0305, 0.2418, 0.8684], ["O", 0.8786, 0.6888, 0.257], ["O", 0.051, 0.6763, 0.4056], ["Ga", 0.5305, 0.7141, 0.6041], ["Ti", 0.8982, 0.0958, 0.2031], ["O", 0.2972, 0.6572, 0.4027], ["O", 0.4961, 0.1063, 0.391], ["Ga", 0.6862, 0.9023, 0.2], ["Ga", 0.5934, 0.4684, 0.417], ["O", 0.9942, 0.1279, 0.0594], ["Ga", 0.8067, 0.8803, 0.8619], ["Ga", 0.7771, 0.3756, 0.8051], ["Ti", 0.552, 0.9628, 0.5031], ["O", 0.5979, 0.4192, 0.1327], ["O", 0.4194, 0.7681, 0.8912], ["O", 0.5368, 0.6056, 0.4802], ["O", 0.1998, 0.6239, 0.8975], ["Ga", 0.5679, 0.0292, 0.9592], ["O", 0.1195, 0.4276, 0.3768], ["O", 0.8036, 0.9461, 0.7119], ["Ga", 0.1416, 0.7014, 0.0192], ["Ga", 0.3276, 0.6548, 0.8109], ["O", 0.7919, 0.5542, 0.0854], ["O", 0.428, 0.2497, 0.8108], ["O", 0.5618, 0.9802, 0.1204], ["Ga", 0.2471, 0.89, 0.2069], ["Ga", 0.2598, 0.1914, 0.241], ["O", 0.6461, 0.8368, 0.5731], ["Ga", 0.6607, 0.3038, 0.0371], ["Ga", 0.4174, 0.0962, 0.7495], ["O", 0.3076, 0.0394, 0.2198], ["O", 0.2064, 0.3482, 0.7626], ["O", 0.4096, 0.0222, 0.9049], ["O", 0.4187, 0.5109, 0.7885], ["O", 0.9948, 0.7471, 0.0731], ["O", 0.6401, 0.3804, 0.8892], ["Ti", 0.1028, 0.2525, 0.0176], ["O", 0.8015, 0.1101, 0.8702], ["Ga", 0.7326, 0.1813, 0.4225], ["Ga", 0.4702, 0.9982, 0.2571], ["O", 0.6875, 0.7502, 0.1379], ["O", 0.3686, 0.6933, 0.6583], ["O", 0.4533, 0.8204, 0.483], ["O", 0.0048, 0.104, 0.3171], ["O", 0.9427, 0.9264, 0.9271], ["Ga", 0.8083, 0.8438, 0.5817], ["O", 0.7983, 0.7201, 0.9053], ["Ga", 0.5805, 0.7458, 0.8981], ["Ga", 0.0459, 0.5357, 0.4801], ["O", 0.0966, 0.2665, 0.5714], ["Ga", 0.8531, 0.5363, 0.3135], ["O", 0.8912, 0.4901, 0.47], ["Ga", 0.0563, 0.8749, 0.4561], ["O", 0.244, 0.1948, 0.9869], ["O", 0.3683, 0.3415, 0.5659], ["O", 0.8209, 0.307, 0.0415], ["O", 0.1101, 0.8655, 0.2908], ["Ga", 0.8379, 0.713, 0.0752], ["O", 0.0996, 0.0202, 0.5245], ["O", 0.5576, 0.1851, 0.0109], ["Ga", 0.3116, 0.8931, 0.9164], ["O", 0.4778, 0.3758, 0.3499], ["O", 0.651, 0.892, 0.9189], ["O", 0.2678, 0.232, 0.3974], ["O", 0.4102, 0.4016, 0.0094], ["Ti", 0.9548, 0.0796, 0.8932], ["O", 0.1339, 0.2733, 0.187], ["O", 0.8364, 0.9513, 0.1754], ["Ga", 0.1571, 0.9624, 0.6776], ["O", 0.2293, 0.8425, 0.0521], ["O", 0.6044, 0.9238, 0.3372], ["Ga", 0.426, 0.2451, 0.4362], ["O", 0.4891, 0.6004, 0.2334], ["O", 0.0359, 0.0621, 0.7479], ["O", 0.6951, 0.5342, 0.3072], ["Ti", 0.1231, 0.442, 0.2082], ["O", 0.5726, 0.6104, 0.9889], ["O", 0.4553, 0.0199, 0.6118], ["Ti", 0.7852, 0.6205, 0.7643], ["O", 0.1523, 0.8142, 0.5743]]}, "structure_after_r2scan": {"lattice_angstrom": [[11.529, 0.038, 0.175], [0.038, 11.243, -0.102], [0.175, -0.102, 11.273]], "sites_fractional": [["O", 0.951, 0.4637, 0.2148], ["Ga", 0.5188, 0.4752, 0.9134], ["O", 0.6797, 0.3368, 0.4719], ["O", 0.8584, 0.7091, 0.6603], ["Ga", 0.2073, 0.3656, 0.5004], ["O", 0.2812, 0.455, 0.2143], ["Ti", 0.7295, 0.1009, 0.7149], ["Ti", 0.6288, 0.5849, 0.1529], ["Ga", 0.2439, 0.679, 0.5614], ["O", 0.0686, 0.4152, 0.0369], ["O", 0.7683, 0.157, 0.2649], ["Ga", 0.8159, 0.3693, 0.5544], ["O", 0.394, 0.25, 0.1682], ["Ti", 0.1309, 0.2179, 0.7304], ["O", 0.2544, 0.1092, 0.7083], ["Ti", 0.9016, 0.4439, 0.0384], ["Ga", 0.3995, 0.2418, 0.9873], ["Ga", 0.0232, 0.1481, 0.4705], ["O", 0.6871, 0.0788, 0.5424], ["Ti", 0.4268, 0.4127, 0.1887], ["O", 0.7945, 0.2584, 0.6904], ["O", 0.8744, 0.4855, 0.875], ["O", 0.5953, 0.087, 0.7889], ["O", 0.8833, 0.2309, 0.4791], ["O", 0.2183, 0.8766, 0.7964], ["Ti", 0.0323, 0.7245, 0.2457], ["O", 0.6239, 0.6789, 0.748], ["O", 0.7656, 0.4817, 0.6758], ["Ti", 0.4318, 0.7091, 0.3627], ["O", 0.9028, 0.8902, 0.4636], ["O", 0.3921, 0.8375, 0.2616], ["Ga", 0.3578, 0.3684, 0.7305], ["O", 0.1398, 0.6202, 0.1728], ["O", 0.1653, 0.5298, 0.5781], ["O", 0.0304, 0.2428, 0.87], ["O", 0.875, 0.6989, 0.2582], ["O", 0.0446, 0.6828, 0.4042], ["Ga", 0.5328, 0.7134, 0.6029], ["Ti", 0.9003, 0.0859, 0.2012], ["O", 0.2972, 0.6567, 0.4065], ["O", 0.485, 0.1024, 0.3972], ["Ga", 0.683, 0.9058, 0.1963], ["Ga", 0.5945, 0.4641, 0.4135], ["O", 0.9923, 0.126, 0.0584], ["Ga", 0.8046, 0.8801, 0.8619], ["Ga", 0.782, 0.3743, 0.8036], ["Ti", 0.555, 0.9623, 0.5031], ["O", 0.5984, 0.4192, 0.1312], ["O", 0.4201, 0.7659, 0.8928], ["O", 0.5336, 0.6013, 0.4796], ["O", 0.2024, 0.6207, 0.8922], ["Ga", 0.5651, 0.0301, 0.9591], ["O", 0.1139, 0.4288, 0.3779], ["O", 0.8002, 0.9459, 0.7127], ["Ga", 0.1446, 0.6974, 0.0182], ["Ga", 0.3348, 0.649, 0.8127], ["O", 0.793, 0.5567, 0.087], ["O", 0.4259, 0.2499, 0.8142], ["O", 0.5596, 0.9821, 0.1217], ["Ga", 0.2502, 0.8876, 0.2085], ["Ga", 0.2586, 0.1932, 0.2383], ["O", 0.6493, 0.8335, 0.5661], ["Ga", 0.6641, 0.3007, 0.0359], ["Ga", 0.4138, 0.095, 0.754], ["O", 0.3074, 0.0391, 0.2186], ["O", 0.2052, 0.3511, 0.7639], ["O", 0.409, 0.0222, 0.9089], ["O", 0.4253, 0.506, 0.7886], ["O", 0.9956, 0.7396, 0.0703], ["O", 0.6448, 0.3758, 0.8881], ["Ti", 0.1027, 0.2503, 0.0186], ["O", 0.8021, 0.1188, 0.8688], ["Ga", 0.7397, 0.1798, 0.4228], ["Ga", 0.4662, 0.998, 0.2608], ["O", 0.6839, 0.75, 0.1379], ["O", 0.37, 0.6883, 0.6586], ["O", 0.4569, 0.8185, 0.4858], ["O", 0.003, 0.0963, 0.3139], ["O", 0.9364, 0.9282, 0.9262], ["Ga", 0.8074, 0.8441, 0.5788], ["O", 0.8013, 0.72, 0.9058], ["Ga", 0.5785, 0.7456, 0.8996], ["Ga", 0.0415, 0.5423, 0.4791], ["O", 0.0935, 0.2656, 0.5731], ["Ga", 0.85, 0.546, 0.3149], ["O", 0.8888, 0.4966, 0.4691], ["Ga", 0.059, 0.8697, 0.4586], ["O", 0.2442, 0.197, 0.9854], ["O", 0.361, 0.3437, 0.5663], ["O", 0.8212, 0.3099, 0.0474], ["O", 0.1117, 0.8648, 0.2896], ["Ga", 0.8378, 0.7185, 0.0782], ["O", 0.1065, 0.0192, 0.5193], ["O", 0.5572, 0.1871, 0.0113], ["Ga", 0.3118, 0.8924, 0.9167], ["O", 0.4798, 0.3725, 0.3485], ["O", 0.6493, 0.8912, 0.9188], ["O", 0.2646, 0.2378, 0.395], ["O", 0.4117, 0.4074, 0.0127], ["Ti", 0.9519, 0.0822, 0.8908], ["O", 0.132, 0.2727, 0.1882], ["O", 0.8352, 0.9408, 0.1675], ["Ga", 0.1608, 0.9627, 0.6757], ["O", 0.2309, 0.8386, 0.0531], ["O", 0.6031, 0.9265, 0.3367], ["Ga", 0.4185, 0.2462, 0.4359], ["O", 0.4877, 0.5961, 0.2334], ["O", 0.0377, 0.0609, 0.7462], ["O", 0.6948, 0.537, 0.3065], ["Ti", 0.1208, 0.4436, 0.2093], ["O", 0.5765, 0.6084, 0.9869], ["O", 0.4608, 0.0142, 0.6203], ["Ti", 0.7851, 0.6233, 0.763], ["O", 0.1516, 0.8121, 0.5787]]}, "run_times": ["r²SCAN and HSE06 on the channel's crystal in our DFT code (8 atoms): 279 s on 16 vCPUs (AMD EPYC).", "melt, quench and vibrations of the glass with PET-MAD, 6 runs (114 atoms): 1,312 to 3,942 s each on 4 vCPUs (AMD EPYC, Intel Xeon).", "r²SCAN relaxation of the glass in our DFT code, 6 runs (114 atoms): 257 to 960 s each on 16 vCPUs (AMD EPYC, Intel Xeon).", "levels of the glass in our DFT code, once with HSE06 and twice with dielectric-dependent PBE0, 6 runs (114 atoms): 387 to 901 s each on 16 vCPUs (AMD EPYC, Intel Xeon).", "melt and quench of the insulator on the channel with PET-MAD, 10 runs (259 atoms): 632 to 3,123 s each on 16 vCPUs (AMD EPYC, Intel Xeon).", "r²SCAN relaxation of the stack in our DFT code, 10 runs (259 atoms): 286 to 473 s each on 16 vCPUs (AMD EPYC, Intel Xeon)."]}